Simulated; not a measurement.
{"formula": "CaMg2WO6", "space_group": "R3", "property": "spin–orbit splittings at the band edges", "method": {"name": "r²SCAN with spin–orbit coupling", "program": "dft", "known_error": "In our tests on 11 semiconductors with no atom heavier than tellurium, r²SCAN's split-off energies were typically 5% under the measured ones (in Carrier and Wei, arXiv:cond-mat/0403409), while its gaps are usually too narrow, and its spin splittings have had only one test against measurement (Sakano et al., arXiv:1205.3005)."}, "notes": ["The bands, and so the gap, were made self-consistent with spin–orbit coupling, with no atom moved.", "Coordinates of k are in the reciprocal axes of the conventional cell.", "The remaining notes are on the crystal's structure and ground state.", "In a wide-gap oxide of Ti, V, Nb, Ta, Mo or W, the gap in r²SCAN is typically 0 to 15% below the measured edge of absorption, by our tests.", "With spin–orbit coupling a gap in r²SCAN is usually too narrow, so it needn't be nearer the real one than the gap without."], "structure": {"cell": {"a": 5.282, "c": 14.267}, "sites": [["Ca", "3a", 0, 0, 0], ["Mg", "3a", 0, 0, 0.217], ["Mg", "3a", 0, 0, 0.7192], ["W", "3a", 0, 0, 0.5173], ["O", "9b", 0.0258, 0.3445, 0.121], ["O", "9b", 0.0767, 0.7054, 0.2761]], "relaxed_in": "r²SCAN", "starting_structure": "a calculated one from the Alexandria database"}, "values": {"r²SCAN_gap_without_the_coupling_eV": 3.81, "r²SCAN_gap_with_the_coupling_eV": 3.66, "valence_top_at": "near k = (0.44, −0.39, 0.08)", "conduction_bottom_at": "near k = (0.4, −0.07, 0.37)", "valence_spin_splitting_meV": 12, "conduction_spin_splitting_meV": 150}, "ground_state": {"method": "r²SCAN", "program": "dft", "energy_above_hull_meV_per_atom": 83, "magnetic_order": "none"}, "notes_on_the_results": {"notes": ["Without the coupling, neither edge is a threefold level that lies clear of the other bands, so no split-off energy is given.", "Spins at the valence edge: the band's two branches lie 12 meV apart. The edge is a valley away from the k-points at which time reversal makes them meet, so it has no linear coefficient. Of such points the band comes nearest to the edge at the zone-boundary point k = (0.5, 0, 0.5), 20 meV lower, near which its branches part by 2αk, with α of 0.08 eV Å roughly along [1 −3 1] and next to nothing across it.", "Spins at the conduction edge: the band's two branches lie 146 meV apart. The edge is a valley away from the k-points at which time reversal makes them meet, so it has no linear coefficient. Of such points the band comes nearest to the edge at the zone-boundary point k = (0.5, 0, 0.5), 39 meV higher, near which its branches part by 2αk, with α of 0.47 eV Å roughly along [3 2 0] and 0.07 across it."]}, "run_times": {"this_property": ["r²SCAN+SOC single point with band energies (10 atoms, 98 k-points, with a search for the band edges over many further k-points): 18 s on 16 vCPUs (AMD EPYC)."]}}